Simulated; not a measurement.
{"formula": "PtSi3As2", "space_group": "P1", "property": "second-order optical susceptibility", "method": {"name": "r²SCAN perturbation theory to third order, for the electrons at low frequency with the ions held", "program": "The DFT code, with our own scripts for the figures over directions", "known_error": "In our tests on CdTe, ZnGeP₂, GaAs and ZnO, whose gaps in r²SCAN are under 1.5 eV, the largest entries were 1.2, 1.2, 1.35 and 3.2 times those measured with infrared light (ZnO's by Zu et al., arXiv:2304.14532), and a smaller entry was far rougher."}, "notes": ["The response has local fields but no excitons, and keeps r²SCAN's own gap, which is about 0.7 eV on its k-mesh, though a mesh can miss the band edges.", "d is half of χ⁽²⁾, in Voigt's notation with x along a and y in the plane of a and b. Symmetry, and Kleinman's at low frequency, gives the entries that aren't listed, and all change sign in the inverted crystal.", "A powder's d is Kurtz and Perry's root mean square over orientations, which ignores phase matching. The largest d is a size, without its sign.", "The values leave out spin–orbit coupling."], "values": {"powder_d_pm_per_V": 118, "largest_d_with_pump_and_harmonic_polarised_alike_pm_per_V": 259, "light_polarised_for_that_d": "at θ = 69° from z and φ = −132° from x", "d_pm_per_V": {"d16": -117, "d12": -76.0, "d14": 66.6, "d22": -46.1, "d11": 34.5, "d23": -31.5, "d33": -31.0, "d32": 26.9, "d13": -18.9, "d31": 1.49}, "refractive_indices_for_light_polarised": {"at θ = 82° from z and φ = −155° from x": 4.16, "at θ = 8° from z and φ = 26° from x": 4.391, "at θ = 90° from z and φ = −65° from x": 4.454}, "miller_ratio_pm_per_V": 0.021}, "structure": {"cell": {"a": 4.981, "b": 5.672, "c": 8.334, "alpha": 91.86, "beta": 93.25, "gamma": 108.06}, "sites": [["Pt", "1a", 0, 0, 0], ["Pt", "1a", 0.1417, 0.277, 0.428], ["Si", "1a", 0.1945, 0.7468, 0.8361], ["Si", "1a", 0.3239, 0.0518, 0.2341], ["Si", "1a", 0.4845, 0.312, 0.6563], ["Si", "1a", 0.7251, 0.6182, 0.102], ["Si", "1a", 0.8125, 0.2491, 0.1872], ["Si", "1a", 0.8188, 0.9044, 0.5021], ["As", "1a", 0.3373, 0.4081, 0.9124], ["As", "1a", 0.4394, 0.6853, 0.3144], ["As", "1a", 0.6402, 0.9866, 0.7515], ["As", "1a", 0.9402, 0.5613, 0.5942]], "relaxed_in": "r²SCAN", "starting_structure": "a calculated one from the Alexandria database"}, "ground_state": {"method": "r²SCAN", "program": "dft", "energy_above_hull_meV_per_atom": 0, "magnetic_order": "none"}, "notes_on_the_results": {"notes": ["Miller's ratio is the powder's d over the cube of the mean linear susceptibility. The run bounds its own numerical error at 0.72 pm/V in an entry of d.", "The remaining notes are on the crystal's structure and ground state.", "At its size, the gap in r²SCAN is typically 20 to 40% too narrow, by our tests, and can be under half the real one."]}, "run_times": {"this_property": ["r²SCAN DFPT Raman tensors and χ⁽²⁾ with their ground state (12 atoms, 60 k-points, 770-point k-mesh for the density and further k-points of its own for the field's response): 24 min on 16 vCPUs (AMD EPYC)."]}}